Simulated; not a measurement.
{"formula": "BaMoO3(SeO3)", "space_group": "P2_1/c", "property": "surface energy and band edges", "of": {"face": "(0 1 1)", "termination": "Se, with half a plane of O at 0.34 Å, half a plane of O at 0.61 Å and 3 O at 1.20 Å beneath it as cut"}, "method": {"name": "r²SCAN on a slab", "program": "dft"}, "notes": ["The cut isn't flat, but goes round some atoms.", "The cut breaks 7.2 Ba–O (2.77 to 2.85 Å), 2.4 Mo–O (2.13 Å) and 2.4 Se–O (1.70 Å) bonds per nm², for the two new faces together.", "The slab is bare and stoichiometric. A learned potential (PET-OMat) chose its cut and starting positions, from which r²SCAN relaxed it, with its middle held.", "The remaining notes are on the crystal's structure and ground state.", "In a wide-gap oxide of Ti, V, Nb, Ta, Mo or W, the gap in r²SCAN is typically 0 to 15% below the measured edge of absorption, by our tests."], "caution": "Some of these results are doubtful; see the notes after them.", "structure": {"cell": {"a": 6.274, "b": 10.217, "c": 8.399, "beta": 95.21}, "sites": [["Ba", "4e", 0.2335, 0.1906, 0.0124], ["Mo", "4e", 0.2731, 0.5793, 0.2319], ["Se", "4e", 0.2084, 0.6025, 0.8243], ["O", "4e", 0.0611, 0.0173, 0.2254], ["O", "4e", 0.0834, 0.7388, 0.7409], ["O", "4e", 0.1058, 0.6137, 0.0043], ["O", "4e", 0.3114, 0.088, 0.6982], ["O", "4e", 0.3163, 0.5894, 0.4414], ["O", "4e", 0.4927, 0.153, 0.3258]], "relaxed_in": "r²SCAN", "starting_structure": "a calculated one from the Materials Project", "slab": {"atoms": 72, "thickness_A": 12.9, "surface_cell": {"a": 6.27, "b": 13.23, "gamma": 93.3}}}, "values": {"surface_energy_J_per_m2": null, "ionisation_energy_eV": null, "electron_affinity_eV": null}, "ground_state": {"method": "r²SCAN", "program": "dft", "energy_above_hull_meV_per_atom": 0, "magnetic_order": "none"}, "notes_on_the_results": {"notes": ["More than 3.5 Å below the face, neighbouring atoms move 1.9 Å against each other as the slab relaxes, so it may no longer be a piece of this crystal. So its figures are unreliable, and none is given as a value."], "on_the_method": {"known_error": "None applies, since it gives no value."}}, "run_times": {"this_property": ["The learned potential PET-OMat, first guess at the structure, which DFT may not use (36 atoms): 12 s on 4 vCPUs (AMD EPYC).", "The learned potential PET-OMat, screening and relaxations of candidate slabs, 4 runs: from 1.8 min (at most 128 atoms, 1 face) to 18 min (at most 128 atoms, 14 faces) on 16 vCPUs, summing to 32 min.", "r²SCAN relaxation in a fixed cell, 9 runs (cell with vacuum): from 37 s (72 atoms, 6 k-points, 8 steps) to 2.9 min (180 atoms, 4 k-points, 9 steps) on 16 vCPUs (AMD EPYC), summing to 12 min.", "r²SCAN single point, 15 runs: from 11 s (36 atoms, 36 k-points) to 1.7 min (180 atoms, 4 k-points, cell with vacuum) on 16 vCPUs (AMD EPYC), summing to 9.6 min.", "r²SCAN single point (36 atoms, 24 k-points): 37 s on 4 vCPUs (AMD EPYC).", "r²SCAN single point with band energies, 4 runs (cell with vacuum): from 84 s (108 atoms, 12 k-points, bands at 20 k-points) to 3.9 min (180 atoms, 4 k-points, bands at 14 k-points) on 16 vCPUs (AMD EPYC), summing to 11 min.", "r²SCAN single point with band energies, 2 runs (36 atoms, 12 k-points, bands at 1 k-point): 25 to 29 s each on 4 vCPUs (AMD EPYC).", "HSE06 single point with band energies (36 atoms, 12 k-points, bands at 2 k-points): 31 s on 16 vCPUs (AMD EPYC).", "HSE06 single point, 4 runs (cell with vacuum): from 69 s (72 atoms, 2 k-points) to 4.6 min (108 atoms, 4 k-points) on 16 vCPUs (AMD EPYC), summing to 9.1 min.", "Together these used 20 vCPU-hours.", "These runs were for 5 cuts of its faces together."]}}